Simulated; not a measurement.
{"series": "Reductive elimination of H–X from AsH2X, in the gas", "what_changes": "the ligand X", "about": "These values are gathered from the members' own records, and the series may have further members that aren't given here. A pair of members is compared in the methods that have both. The methods disagree on it if two put it in opposite orders, each by more than any stated margin, and it's otherwise too close to tell if one is within that margin. Signs are counted likewise. A percentage is null where the mean size is within the margin. Agreement between methods doesn't show that they're right.", "quantities": [{"quantity": "the reaction's enthalpy at 298 K, in kJ/mol", "methods_and_checks": ["Single points, in Gaussian bases, on PBE0-D3(BJ) structures, with shared vibrational and spin–orbit terms. CCSD(T) is in a triple-zeta basis, with MP2's correction to quadruple zeta. A member may never have been made. The check that follows covers only the members that are marked as within it. On 16 measured enthalpies of reductive elimination (of H2, CH4, SiH4 or a halogen, mostly from groups 13 and 14), ωB97M-V is off by a mean of 11 kJ/mol (3.7%), and passes the marks that were set beforehand."], "members": [{"member": "AsH3 (X = H)", "ωB97M-V": 164.4, "PBE0-D3(BJ)": 170.8, "r²SCAN-D4": 165.5, "ωB97M(2)": 170.7, "CCSD(T)": 162.2}, {"member": "AsH2Me (X = Me)", "ωB97M-V": 112.8, "PBE0-D3(BJ)": 119.2, "r²SCAN-D4": 114.2, "ωB97M(2)": 119.9, "CCSD(T)": 112.5}, {"member": "AsH2Et (X = Et)", "ωB97M-V": 119.8, "PBE0-D3(BJ)": 126.1, "r²SCAN-D4": 122.1, "ωB97M(2)": 127.7, "CCSD(T)": 120.8}, {"member": "AsH2(nPr) (X = nPr, propyl)", "ωB97M-V": 120.8, "PBE0-D3(BJ)": 127.2, "r²SCAN-D4": 123.1, "ωB97M(2)": 129.0, "CCSD(T)": 122.3}, {"member": "AsH2(iPr) (X = iPr, isopropyl)", "ωB97M-V": 122.0, "PBE0-D3(BJ)": 127.9, "r²SCAN-D4": 124.4, "ωB97M(2)": 130.7, "CCSD(T)": 124.3}, {"member": "AsH2(iBu) (X = iBu, isobutyl)", "ωB97M-V": 117.7, "PBE0-D3(BJ)": 124.1, "r²SCAN-D4": 119.6, "ωB97M(2)": 126.1, "CCSD(T)": 119.7}, {"member": "AsH2(tBu) (X = tBu, tert-butyl)", "ωB97M-V": 123.2, "PBE0-D3(BJ)": 128.5, "r²SCAN-D4": 125.3, "ωB97M(2)": 132.6, "CCSD(T)": 126.6}, {"member": "AsH2(CF3) (X = CF3, trifluoromethyl)", "ωB97M-V": 112.4, "PBE0-D3(BJ)": 113.6, "r²SCAN-D4": 117.4, "ωB97M(2)": 116.5, "CCSD(T)": 106.1}, {"member": "AsH2(vinyl) (X = vinyl, vinyl)", "note": "In ωB97M-V, the saddle is a mixture of spins (⟨S²⟩ is 0.34, against 0.00 for a pure singlet), and its energy isn't corrected for that.", "ωB97M-V": 124.2, "PBE0-D3(BJ)": 131.6, "r²SCAN-D4": 127.9, "ωB97M(2)": 132.6, "CCSD(T)": 124.4}, {"member": "AsH2Ph (X = Ph)", "note": "The DFT code warned of the saddle in ωB97M-V (changed spin), so that method's value is less sure. Its own record has more doubts.", "ωB97M-V": 120.0, "PBE0-D3(BJ)": 127.1, "r²SCAN-D4": 123.4, "ωB97M(2)": 130.6, "CCSD(T)": 123.1}, {"member": "AsH2(SiH3) (X = SiH3, silyl)", "ωB97M-V": 174.5, "PBE0-D3(BJ)": 188.3, "r²SCAN-D4": 182.6, "ωB97M(2)": 181.4, "CCSD(T)": 174.7}, {"member": "AsH2(SiMe3) (X = SiMe3, trimethylsilyl)", "ωB97M-V": 180.2, "PBE0-D3(BJ)": 193.5, "r²SCAN-D4": 187.3, "ωB97M(2)": 188.2, "CCSD(T)": 181.9}, {"member": "AsH2Cl (X = Cl)", "note": "In ωB97M-V, the saddle is a mixture of spins (⟨S²⟩ is 0.46, against 0.00 for a pure singlet), and its energy isn't corrected for that.", "ωB97M-V": 165.4, "PBE0-D3(BJ)": 171.3, "r²SCAN-D4": 169.0, "ωB97M(2)": 169.2, "CCSD(T)": 158.2}, {"member": "AsH2Br (X = Br)", "note": "In ωB97M-V, the saddle is a mixture of spins (⟨S²⟩ is 0.69, against 0.00 for a pure singlet), and its energy isn't corrected for that.", "ωB97M-V": 180.1, "PBE0-D3(BJ)": 188.6, "r²SCAN-D4": 185.0, "ωB97M(2)": 186.4, "CCSD(T)": 175.2}, {"member": "AsH2I (X = I)", "note": "In ωB97M-V, the saddle is a mixture of spins (⟨S²⟩ is 1.01, against 0.00 for a pure singlet), and its energy isn't corrected for that. Its own record has more doubts.", "ωB97M-V": 192.9, "PBE0-D3(BJ)": 203.9, "r²SCAN-D4": 199.2, "ωB97M(2)": 200.6, "CCSD(T)": 190.6}, {"member": "AsH2(NCO) (X = NCO, isocyanato)", "ωB97M-V": 133.6, "PBE0-D3(BJ)": 137.6, "r²SCAN-D4": 134.6, "ωB97M(2)": 142.1, "CCSD(T)": 131.3}, {"member": "AsH2(NH2) (X = NH2, amido)", "ωB97M-V": 108.9, "PBE0-D3(BJ)": 112.7, "r²SCAN-D4": 110.6, "ωB97M(2)": 116.1, "CCSD(T)": 105.9}, {"member": "AsH2(NHMe) (X = NHMe, methylamido)", "ωB97M-V": 121.9, "PBE0-D3(BJ)": 125.7, "r²SCAN-D4": 124.7, "ωB97M(2)": 130.3, "CCSD(T)": 120.7}, {"member": "AsH2(NHtBu) (X = NHtBu, tert-butylamido)", "ωB97M-V": 115.4, "PBE0-D3(BJ)": 120.0, "r²SCAN-D4": 117.0, "ωB97M(2)": 124.4, "CCSD(T)": 115.6}, {"member": "AsH2(NMe2) (X = NMe2, dimethylamido)", "ωB97M-V": 123.0, "PBE0-D3(BJ)": 126.3, "r²SCAN-D4": 125.5, "ωB97M(2)": 132.8, "CCSD(T)": 123.9}, {"member": "AsH2(NEtMe) (X = NEtMe, ethylmethylamido)", "ωB97M-V": 119.3, "PBE0-D3(BJ)": 122.8, "r²SCAN-D4": 121.3, "ωB97M(2)": 128.8, "CCSD(T)": 120.3}, {"member": "AsH2(NEt2) (X = NEt2, diethylamido)", "ωB97M-V": 115.3, "PBE0-D3(BJ)": 119.0, "r²SCAN-D4": 116.7, "ωB97M(2)": 125.0, "CCSD(T)": 116.9}, {"member": "AsH2(NiPr2) (X = NiPr2, diisopropylamido)", "ωB97M-V": 108.7, "PBE0-D3(BJ)": 112.6, "r²SCAN-D4": 108.6, "ωB97M(2)": 118.0, "CCSD(T)": 109.3}, {"member": "AsH2(hmds) (X = hmds, bis(trimethylsilyl)amido)", "ωB97M-V": 116.6, "PBE0-D3(BJ)": 121.2, "r²SCAN-D4": 115.1, "ωB97M(2)": 125.9, "CCSD(T)": 117.6}, {"member": "AsH2(OH) (X = OH, hydroxo)", "ωB97M-V": 117.8, "PBE0-D3(BJ)": 118.7, "r²SCAN-D4": 120.7, "ωB97M(2)": 124.5, "CCSD(T)": 111.2}, {"member": "AsH2(OMe) (X = OMe, methoxo)", "ωB97M-V": 132.5, "PBE0-D3(BJ)": 133.0, "r²SCAN-D4": 136.0, "ωB97M(2)": 141.0, "CCSD(T)": 128.8}, {"member": "AsH2(OEt) (X = OEt, ethoxo)", "ωB97M-V": 133.7, "PBE0-D3(BJ)": 134.6, "r²SCAN-D4": 137.4, "ωB97M(2)": 142.8, "CCSD(T)": 131.0}, {"member": "AsH2(OiPr) (X = OiPr, isopropoxo)", "ωB97M-V": 129.8, "PBE0-D3(BJ)": 130.8, "r²SCAN-D4": 132.6, "ωB97M(2)": 139.1, "CCSD(T)": 127.6}, {"member": "AsH2(OtBu) (X = OtBu, tert-butoxo)", "ωB97M-V": 122.0, "PBE0-D3(BJ)": 123.5, "r²SCAN-D4": 124.6, "ωB97M(2)": 131.1, "CCSD(T)": 120.0}, {"member": "AsH2(OSiMe3) (X = OSiMe3, trimethylsiloxo)", "ωB97M-V": 131.3, "PBE0-D3(BJ)": 132.7, "r²SCAN-D4": 132.5, "ωB97M(2)": 139.2, "CCSD(T)": 128.1}, {"member": "AsH2(SH) (X = SH, sulfanyl)", "ωB97M-V": 159.9, "PBE0-D3(BJ)": 170.1, "r²SCAN-D4": 166.4, "ωB97M(2)": 166.2, "CCSD(T)": 157.1}, {"member": "AsH2(SMe) (X = SMe, methanethiolato)", "ωB97M-V": 166.3, "PBE0-D3(BJ)": 176.3, "r²SCAN-D4": 173.3, "ωB97M(2)": 173.5, "CCSD(T)": 164.6}], "agreement": {"margin": 4.0, "all methods": {"on_each_member's_sign": {"agree": 32, "disagree": 0}, "on_each_pair's_order": {"agree": 365, "disagree": 1, "too_close_to_tell": 130}}, "PBE0-D3(BJ) against ωB97M-V": {"on_each_member's_sign": {"agree": 32, "disagree": 0}, "on_each_pair's_order": {"agree": 388, "disagree": 0, "too_close_to_tell": 108}, "mean_difference": 5.4, "mean_absolute_difference_as_percent_of_the_mean_size": 4.0, "mean_absolute_difference_in_changes_between_members_as_percent_of_their_mean_size": 15.5}, "r²SCAN-D4 against ωB97M-V": {"on_each_member's_sign": {"agree": 32, "disagree": 0}, "on_each_pair's_order": {"agree": 397, "disagree": 0, "too_close_to_tell": 99}, "mean_difference": 3.04, "mean_absolute_difference_as_percent_of_the_mean_size": 2.3, "mean_absolute_difference_in_changes_between_members_as_percent_of_their_mean_size": 9.4}, "ωB97M(2) against ωB97M-V": {"on_each_member's_sign": {"agree": 32, "disagree": 0}, "on_each_pair's_order": {"agree": 399, "disagree": 0, "too_close_to_tell": 97}, "mean_difference": 8.02, "mean_absolute_difference_as_percent_of_the_mean_size": 6.0, "mean_absolute_difference_in_changes_between_members_as_percent_of_their_mean_size": 6.6}, "CCSD(T) against ωB97M-V": {"on_each_member's_sign": {"agree": 32, "disagree": 0}, "on_each_pair's_order": {"agree": 385, "disagree": 0, "too_close_to_tell": 111}, "mean_difference": -1.06, "mean_absolute_difference_as_percent_of_the_mean_size": 1.8, "mean_absolute_difference_in_changes_between_members_as_percent_of_their_mean_size": 12.5}}}, {"quantity": "the saddle point's enthalpy over the separate reactants at 298 K, in kJ/mol", "methods_and_checks": ["Single points, in Gaussian bases, on PBE0-D3(BJ) structures, with shared vibrational and spin–orbit terms. CCSD(T) is in a triple-zeta basis, with MP2's correction to quadruple zeta. A member may never have been made. The check that follows covers only the members that are marked as within it. A check on 9 measured activation energies (of β-hydride elimination from alkyls of B, Al and Ga, and of the decay of SiH4, Si2H6 and GeH4) missed its marks, as only 5 gave a saddle in PBE0. With ωB97M-V added for such saddles, 9 of the same cases give one, and ωB97M-V is off by a mean of 10 kJ/mol (6.3%), and most on Si2H6, whose saddle lies under its products. Its changes between like molecules are 83% off, and too few are clear for a verdict."], "members": [{"member": "AsH2Me (X = Me)", "note": "The saddle is a singlet, and leads to products of that spin or to their complex. Reaching the triplet product needs a change of spin, and a saddle in that spin may lie lower.", "ωB97M-V": 202.1, "PBE0-D3(BJ)": 201.9, "r²SCAN-D4": 202.3, "ωB97M(2)": 206.7, "CCSD(T)": 206.1}, {"member": "AsH2Et (X = Et)", "note": "The saddle is a singlet, and leads to products of that spin or to their complex. Reaching the triplet product needs a change of spin, and a saddle in that spin may lie lower.", "ωB97M-V": 198.4, "PBE0-D3(BJ)": 198.5, "r²SCAN-D4": 198.8, "ωB97M(2)": 202.7, "CCSD(T)": 202.4}, {"member": "AsH2(nPr) (X = nPr, propyl)", "note": "The saddle is a singlet, and leads to products of that spin or to their complex. Reaching the triplet product needs a change of spin, and a saddle in that spin may lie lower.", "ωB97M-V": 199.3, "PBE0-D3(BJ)": 198.4, "r²SCAN-D4": 198.3, "ωB97M(2)": 203.4, "CCSD(T)": 202.5}, {"member": "AsH2(iPr) (X = iPr, isopropyl)", "note": "PBE0-D3(BJ) gave no saddle here that could be followed down to both sides, so for this barrier the structures and vibrations of the saddle and the reactants are ωB97M-V's. The saddle is a singlet, and leads to products of that spin or to their complex. Reaching the triplet product needs a change of spin, and a saddle in that spin may lie lower.", "ωB97M-V": 197.8, "PBE0-D3(BJ)": 195.5, "r²SCAN-D4": 194.2, "ωB97M(2)": 201.5, "CCSD(T)": 200.3}, {"member": "AsH2(iBu) (X = iBu, isobutyl)", "note": "The saddle is a singlet, and leads to products of that spin or to their complex. Reaching the triplet product needs a change of spin, and a saddle in that spin may lie lower.", "ωB97M-V": 195.7, "PBE0-D3(BJ)": 194.8, "r²SCAN-D4": 194.4, "ωB97M(2)": 199.5, "CCSD(T)": 199.0}, {"member": "AsH2(tBu) (X = tBu, tert-butyl)", "note": "The saddle is a singlet, and leads to products of that spin or to their complex. Reaching the triplet product needs a change of spin, and a saddle in that spin may lie lower.", "ωB97M-V": 200.7, "PBE0-D3(BJ)": 198.0, "r²SCAN-D4": 195.9, "ωB97M(2)": 203.3, "CCSD(T)": 201.8}, {"member": "AsH2(CF3) (X = CF3, trifluoromethyl)", "note": "The saddle is a singlet, and leads to products of that spin or to their complex. Reaching the triplet product needs a change of spin, and a saddle in that spin may lie lower.", "ωB97M-V": 248.4, "PBE0-D3(BJ)": 247.1, "r²SCAN-D4": 246.6, "ωB97M(2)": 252.4, "CCSD(T)": 249.9}, {"member": "AsH2(vinyl) (X = vinyl, vinyl)", "note": "The saddle is a singlet, and leads to products of that spin or to their complex. Reaching the triplet product needs a change of spin, and a saddle in that spin may lie lower. In ωB97M-V, the saddle is a mixture of spins (⟨S²⟩ is 0.34, against 0.00 for a pure singlet), and its energy isn't corrected for that.", "ωB97M-V": 182.0, "PBE0-D3(BJ)": 160.8, "r²SCAN-D4": 151.6, "ωB97M(2)": 187.2, "CCSD(T)": 168.2}, {"member": "AsH2Ph (X = Ph)", "note": "The saddle is a singlet, and leads to products of that spin or to their complex. Reaching the triplet product needs a change of spin, and a saddle in that spin may lie lower. The DFT code warned of the saddle in ωB97M-V (changed spin), so that method's value is less sure. The DFT code warned of the saddle in ωB97M(2) (changed spin), so that method's value is less sure. The DFT code warned of the saddle in r²SCAN-D4 (changed spin), so that method's value is less sure.", "ωB97M-V": 184.9, "PBE0-D3(BJ)": 184.1, "r²SCAN-D4": 181.3, "ωB97M(2)": 190.0, "CCSD(T)": 189.4}, {"member": "AsH2Cl (X = Cl)", "note": "The saddle is a singlet, and leads to products of that spin or to their complex. Reaching the triplet product needs a change of spin, and a saddle in that spin may lie lower. In ωB97M-V, the saddle is a mixture of spins (⟨S²⟩ is 0.46, against 0.00 for a pure singlet), and its energy isn't corrected for that.", "ωB97M-V": 228.8, "PBE0-D3(BJ)": 221.9, "r²SCAN-D4": 215.5, "ωB97M(2)": 237.3, "CCSD(T)": 231.2}, {"member": "AsH2Br (X = Br)", "note": "PBE0-D3(BJ) gave no saddle here that could be followed down to both sides, so for this barrier the structures and vibrations of the saddle and the reactants are ωB97M-V's. The saddle is a singlet, and leads to products of that spin or to their complex. Reaching the triplet product needs a change of spin, and a saddle in that spin may lie lower. In ωB97M-V, the saddle is a mixture of spins (⟨S²⟩ is 0.69, against 0.00 for a pure singlet), and its energy isn't corrected for that.", "ωB97M-V": 227.7, "PBE0-D3(BJ)": 219.7, "r²SCAN-D4": 211.9, "ωB97M(2)": 238.8, "CCSD(T)": 237.2}, {"member": "AsH2I (X = I)", "note": "PBE0-D3(BJ) gave no saddle here that could be followed down to both sides, so for this barrier the structures and vibrations of the saddle and the reactants are ωB97M-V's. The saddle is a singlet, and leads to products of that spin or to their complex. Reaching the triplet product needs a change of spin, and a saddle in that spin may lie lower. In ωB97M-V, the saddle is a mixture of spins (⟨S²⟩ is 1.01, against 0.00 for a pure singlet), and its energy isn't corrected for that. Its own record has more doubts.", "ωB97M-V": 215.9, "PBE0-D3(BJ)": 208.3, "r²SCAN-D4": 198.0, "ωB97M(2)": 229.0}, {"member": "AsH2(NCO) (X = NCO, isocyanato)", "note": "The saddle is a singlet, and leads to products of that spin or to their complex. Reaching the triplet product needs a change of spin, and a saddle in that spin may lie lower.", "ωB97M-V": 214.3, "PBE0-D3(BJ)": 205.0, "r²SCAN-D4": 200.4, "ωB97M(2)": 218.1, "CCSD(T)": 215.6}, {"member": "AsH2(NH2) (X = NH2, amido)", "note": "The saddle is a singlet, and leads to products of that spin or to their complex. Reaching the triplet product needs a change of spin, and a saddle in that spin may lie lower.", "ωB97M-V": 198.8, "PBE0-D3(BJ)": 190.2, "r²SCAN-D4": 185.6, "ωB97M(2)": 201.2, "CCSD(T)": 196.7}, {"member": "AsH2(NHMe) (X = NHMe, methylamido)", "note": "The saddle is a singlet, and leads to products of that spin or to their complex. Reaching the triplet product needs a change of spin, and a saddle in that spin may lie lower.", "ωB97M-V": 190.5, "PBE0-D3(BJ)": 181.0, "r²SCAN-D4": 175.5, "ωB97M(2)": 191.3, "CCSD(T)": 186.5}, {"member": "AsH2(NHtBu) (X = NHtBu, tert-butylamido)", "note": "The saddle is a singlet, and leads to products of that spin or to their complex. Reaching the triplet product needs a change of spin, and a saddle in that spin may lie lower.", "ωB97M-V": 186.2, "PBE0-D3(BJ)": 175.8, "r²SCAN-D4": 169.5, "ωB97M(2)": 185.5, "CCSD(T)": 180.9}, {"member": "AsH2(NMe2) (X = NMe2, dimethylamido)", "note": "The saddle is a singlet, and leads to products of that spin or to their complex. Reaching the triplet product needs a change of spin, and a saddle in that spin may lie lower.", "ωB97M-V": 176.8, "PBE0-D3(BJ)": 167.2, "r²SCAN-D4": 161.2, "ωB97M(2)": 176.2, "CCSD(T)": 171.6}, {"member": "AsH2(NEtMe) (X = NEtMe, ethylmethylamido)", "note": "The saddle is a singlet, and leads to products of that spin or to their complex. Reaching the triplet product needs a change of spin, and a saddle in that spin may lie lower.", "ωB97M-V": 175.7, "PBE0-D3(BJ)": 166.2, "r²SCAN-D4": 160.1, "ωB97M(2)": 174.1, "CCSD(T)": 169.6}, {"member": "AsH2(NEt2) (X = NEt2, diethylamido)", "note": "The saddle is a singlet, and leads to products of that spin or to their complex. Reaching the triplet product needs a change of spin, and a saddle in that spin may lie lower.", "ωB97M-V": 173.2, "PBE0-D3(BJ)": 163.4, "r²SCAN-D4": 156.9, "ωB97M(2)": 171.7, "CCSD(T)": 167.1}, {"member": "AsH2(NiPr2) (X = NiPr2, diisopropylamido)", "note": "The saddle is a singlet, and leads to products of that spin or to their complex. Reaching the triplet product needs a change of spin, and a saddle in that spin may lie lower.", "ωB97M-V": 173.4, "PBE0-D3(BJ)": 163.3, "r²SCAN-D4": 156.2, "ωB97M(2)": 170.9, "CCSD(T)": 165.9}, {"member": "AsH2(hmds) (X = hmds, bis(trimethylsilyl)amido)", "note": "The saddle is a singlet, and leads to products of that spin or to their complex. Reaching the triplet product needs a change of spin, and a saddle in that spin may lie lower.", "ωB97M-V": 186.1, "PBE0-D3(BJ)": 177.0, "r²SCAN-D4": 170.4, "ωB97M(2)": 184.3, "CCSD(T)": 179.6}, {"member": "AsH2(OH) (X = OH, hydroxo)", "note": "The saddle is a singlet, and leads to products of that spin or to their complex. Reaching the triplet product needs a change of spin, and a saddle in that spin may lie lower.", "ωB97M-V": 217.9, "PBE0-D3(BJ)": 211.7, "r²SCAN-D4": 205.6, "ωB97M(2)": 219.5, "CCSD(T)": 214.7}, {"member": "AsH2(OMe) (X = OMe, methoxo)", "note": "The saddle is a singlet, and leads to products of that spin or to their complex. Reaching the triplet product needs a change of spin, and a saddle in that spin may lie lower.", "ωB97M-V": 212.1, "PBE0-D3(BJ)": 206.0, "r²SCAN-D4": 200.5, "ωB97M(2)": 213.1, "CCSD(T)": 209.0}, {"member": "AsH2(OEt) (X = OEt, ethoxo)", "note": "The saddle is a singlet, and leads to products of that spin or to their complex. Reaching the triplet product needs a change of spin, and a saddle in that spin may lie lower.", "ωB97M-V": 211.7, "PBE0-D3(BJ)": 205.5, "r²SCAN-D4": 200.0, "ωB97M(2)": 212.5, "CCSD(T)": 208.5}, {"member": "AsH2(OiPr) (X = OiPr, isopropoxo)", "note": "The saddle is a singlet, and leads to products of that spin or to their complex. Reaching the triplet product needs a change of spin, and a saddle in that spin may lie lower.", "ωB97M-V": 208.4, "PBE0-D3(BJ)": 201.4, "r²SCAN-D4": 194.4, "ωB97M(2)": 207.6, "CCSD(T)": 203.4}, {"member": "AsH2(OtBu) (X = OtBu, tert-butoxo)", "note": "The saddle is a singlet, and leads to products of that spin or to their complex. Reaching the triplet product needs a change of spin, and a saddle in that spin may lie lower.", "ωB97M-V": 205.1, "PBE0-D3(BJ)": 198.0, "r²SCAN-D4": 190.9, "ωB97M(2)": 204.2, "CCSD(T)": 200.2}, {"member": "AsH2(OSiMe3) (X = OSiMe3, trimethylsiloxo)", "note": "The saddle is a singlet, and leads to products of that spin or to their complex. Reaching the triplet product needs a change of spin, and a saddle in that spin may lie lower.", "ωB97M-V": 215.6, "PBE0-D3(BJ)": 209.7, "r²SCAN-D4": 205.4, "ωB97M(2)": 216.8, "CCSD(T)": 213.7}, {"member": "AsH2(SH) (X = SH, sulfanyl)", "note": "The saddle is a singlet, and leads to products of that spin or to their complex. Reaching the triplet product needs a change of spin, and a saddle in that spin may lie lower.", "ωB97M-V": 196.8, "PBE0-D3(BJ)": 194.8, "r²SCAN-D4": 195.3, "ωB97M(2)": 200.0, "CCSD(T)": 198.3}, {"member": "AsH2(SMe) (X = SMe, methanethiolato)", "note": "The saddle is a singlet, and leads to products of that spin or to their complex. Reaching the triplet product needs a change of spin, and a saddle in that spin may lie lower.", "ωB97M-V": 180.4, "PBE0-D3(BJ)": 175.1, "r²SCAN-D4": 174.3, "ωB97M(2)": 182.1, "CCSD(T)": 179.4}], "agreement": {"margin": 4.0, "all methods": {"on_each_member's_sign": {"agree": 29, "disagree": 0}, "on_each_pair's_order": {"agree": 306, "disagree": 16, "too_close_to_tell": 84}}, "PBE0-D3(BJ) against ωB97M-V": {"on_each_member's_sign": {"agree": 29, "disagree": 0}, "on_each_pair's_order": {"agree": 330, "disagree": 2, "too_close_to_tell": 74}, "mean_difference": -6.36, "mean_absolute_difference_as_percent_of_the_mean_size": 3.2, "mean_absolute_difference_in_changes_between_members_as_percent_of_their_mean_size": 23.2}, "r²SCAN-D4 against ωB97M-V": {"on_each_member's_sign": {"agree": 29, "disagree": 0}, "on_each_pair's_order": {"agree": 311, "disagree": 13, "too_close_to_tell": 82}, "mean_difference": -10.8, "mean_absolute_difference_as_percent_of_the_mean_size": 5.4, "mean_absolute_difference_in_changes_between_members_as_percent_of_their_mean_size": 38.4}, "ωB97M(2) against ωB97M-V": {"on_each_member's_sign": {"agree": 29, "disagree": 0}, "on_each_pair's_order": {"agree": 341, "disagree": 0, "too_close_to_tell": 65}, "mean_difference": 2.63, "mean_absolute_difference_as_percent_of_the_mean_size": 1.7, "mean_absolute_difference_in_changes_between_members_as_percent_of_their_mean_size": 19.4}, "CCSD(T) against ωB97M-V": {"on_each_member's_sign": {"agree": 28, "disagree": 0}, "on_each_pair's_order": {"agree": 307, "disagree": 0, "too_close_to_tell": 71}, "mean_difference": -1.43, "mean_absolute_difference_as_percent_of_the_mean_size": 2.1, "mean_absolute_difference_in_changes_between_members_as_percent_of_their_mean_size": 26.6}}}]}